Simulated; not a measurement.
{"formula": "HfCoRu2C", "space_group": "P4/mmm", "property": "relaxed structure and formation energy", "method": {"name": "r²SCAN", "program": "dft", "known_error": "On magnetic metals in our tests, it missed measured formation enthalpies by 0.08 eV per atom and volumes by 2% on average. Its competing phases and elements may have used any of our builds. Put on one zero, their energies agreed within 0.13 meV per atom in nine of ten, but about one magnetic run in fifty ended in another state."}, "notes": ["A learned potential took the relaxation's first steps, and DFT finished it. No distortion of lower symmetry was looked for, except any that an order of spins or orbitals brings, so the crystal may be unstable against one.", "The values with spin–orbit coupling rest on a further run, with no atom moved and the spins started along c. All the others leave it out.", "The hull is built from a list of measured and predicted phases of these elements, in the same method. Most of those were relaxed by a learned potential and then loosely by DFT, which in a few left the potential's cell as it was.", "In our tests the cohesive energies of 22 transition metals missed by 0.4 eV per atom on average, and a compound carries its elements' errors in proportion.", "The states at the Fermi level are averaged over about 0.1 eV.", "Our list of phases has no other structure of this formula, so none was compared.", "r²SCAN puts the magnetic metals Cr, Fe and Co too low in energy beside many of their compounds, so one that has been made can seem unstable, most of all where that element is among its competing phases. In our tests, the formation energies of CoSb, Co₂P, Zr₂Co, HfCo₂, FeGe, FeSi and Cr₃Si lay about 0.1 to 0.2 eV per atom above measured ones, but those of Pt's alloys with Cr or Fe (CrPt₃, FePt, FePt₃ and Fe₃Pt) lay about as far below.", "r²SCAN can give a metal moments that are too large, or that the real one lacks, and can choose the wrong order."], "structure": {"cell": {"a": 4.071, "c": 3.833}, "sites": [["Hf", "1a", 0, 0, 0], ["Co", "1c", 0.5, 0.5, 0], ["Ru", "2e", 0, 0.5, 0.5], ["C", "1d", 0.5, 0.5, 0.5]], "relaxed_in": "r²SCAN", "before_relaxation": {"source": "a calculated one from the Alexandria database", "space_group": "P4/mmm", "cell": {"a": 4.1, "c": 3.839}, "sites": [["Hf", "1a", 0, 0, 0], ["Co", "1c", 0.5, 0.5, 0], ["Ru", "2e", 0, 0.5, 0.5], ["C", "1d", 0.5, 0.5, 0.5]]}}, "values": {"formation_energy_eV_per_atom": -0.303, "energy_above_hull_meV_per_atom": 131, "cohesive_energy_eV_per_atom": 6.56, "band_gap_eV": 0.0, "states_at_fermi_level_per_eV_per_atom": 0.26, "unenhanced_sommerfeld_coefficient_mJ_per_K2_per_mol_of_atoms": 0.61, "density_g_per_cm3": 11.81, "volume_Å3_per_atom": 12.7, "magnetic_order": "ferromagnetic", "kind_of_order_is_decided_in_this_method": true, "net_moment_μB_per_formula_unit": 1.15, "formation_energy_with_spin_orbit_eV_per_atom": -0.303, "band_gap_with_spin_orbit_eV": 0.0, "states_at_fermi_level_with_spin_orbit_per_eV_per_atom": 0.26, "dimensions_of_bonding": 3, "is_polar": false, "nearest_neighbours_Å": {"Co–C": 1.92, "Ru–C": 2.04, "Hf–Ru": 2.8}, "neighbours": {"Hf": "8 Ru at 2.80 Å and 4 Co at 2.88 Å [cuboctahedron]", "Co": "2 C at 1.92 Å (180° apart), 8 Ru at 2.80 Å and 4 Hf at 2.88 Å", "Ru": "2 C at 2.04 Å (180° apart), 4 Hf at 2.80 Å, 4 Co at 2.80 Å and 4 Ru at 2.88 Å", "C": "2 Co at 1.92 Å and 4 Ru at 2.04 Å [CCo₂Ru₄ octahedron]"}, "shortest_distances_of_other_pairs_Å": {"Hf–Hf": 3.83, "Co–Co": 3.83}, "lowest_mixture_of_other_formulas": [{"formula": "HfC", "space_group": "Fm-3m", "share_of_atoms": 0.4, "formation_energy_eV_per_atom": -1.086, "structure_is_from": "the Materials Project"}, {"formula": "Ru", "share_of_atoms": 0.4}, {"formula": "Co", "share_of_atoms": 0.2}], "energy_above_that_mixture_meV_per_atom": 131}, "notes_on_the_results": {"notes": ["The formation energy is relative to hcp Hf, ferromagnetic fcc Co (lower in r²SCAN than its usual form), hcp Ru and graphite.", "Its electrons could fill whole bands, but these overlap the next by at least 1.43 eV."]}, "run_times": {"relaxation_and_ground_state": ["The learned potential PET-OMat, first guess at the structure, which DFT may not use (5 atoms): 9 s on 4 vCPUs (AMD EPYC).", "r²SCAN single point, 12 runs: from 6 s (5 atoms, 686 k-points, light settings) to 25 s (10 atoms, 360 k-points, spin-polarised, light settings) on 4 vCPUs, summing to 2.6 min.", "r²SCAN single point, 2 runs (spin-polarised): 23 s (10 atoms, 686 k-points) and 26 s (20 atoms, 192 k-points, light settings) on 16 vCPUs (AMD EPYC).", "r²SCAN relaxation (5 atoms, 588 k-points, spin-polarised, 5 steps): 18 s on 4 vCPUs (AMD EPYC).", "r²SCAN relaxation (10 atoms, 300 k-points, spin-polarised, 4 steps): 17 s on 16 vCPUs (AMD EPYC).", "r²SCAN single point with band energies (5 atoms, 1,296 k-points, bands at 307 k-points, spin-polarised): 11 s on 16 vCPUs (AMD EPYC).", "r²SCAN single point with density of states (5 atoms, 288 k-points, 2,304-point k-mesh for the density of states, spin-polarised): 24 s on 4 vCPUs (AMD EPYC).", "r²SCAN+SOC single point with density of states (5 atoms, 288 k-points, 2,304-point k-mesh for the density of states): 12 s on 16 vCPUs (AMD EPYC).", "Together these used 38 vCPU-minutes."]}}